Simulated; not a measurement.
{"formula": "Ba2LaNbO6", "space_group": "P2_1/c", "property": "Bader charges", "method": {"name": "r²SCAN, with Bader's analysis of the density", "program": "our DFT code", "known_error": "In our tests on over 100 crystals, our DFT code's and VASP's mean charges of an element differed by 0.01 e in the median, and by about 0.3 e at most, in perchlorates, where our DFT code's match a calculation with all the electrons."}, "notes": ["A Bader charge is not an oxidation state: in a salt it's usually smaller, and in an alloy it also counts how the atoms share the space.", "Our own script averages the atoms' charges, and gives any maximum of the density on a bond between two like atoms of a non-metal or metalloid to those atoms.", "The remaining notes are on the crystal's structure and ground state.", "In a wide-gap oxide of Ti, V, Nb, Ta, Mo or W, the gap in r²SCAN is typically 0 to 15% below the measured edge of absorption, by our tests."], "structure": {"cell": {"a": 6.163, "b": 6.097, "c": 10.537, "beta": 125.14}, "sites": [["Ba", "4e", 0.2585, 0.0098, 0.7519], ["La", "2a", 0, 0, 0], ["Nb", "2d", 0.5, 0, 0.5], ["O", "4e", 0.2022, 0.0065, 0.2736], ["O", "4e", 0.3017, 0.7186, 0.0389], ["O", "4e", 0.3266, 0.2433, 0.5395]], "relaxed_in": "r²SCAN", "starting_structure": "a calculated one from the Alexandria database"}, "values": {"mean_charges_e": {"Ba": 1.58, "La": 2.1, "Nb": 2.87, "O": -1.35}, "mean_basin_volumes_Å3": {"Ba": 23.7, "La": 17.8, "Nb": 8.9, "O": 14.6}}, "ground_state": {"method": "r²SCAN", "program": "our DFT code", "energy_above_hull_meV_per_atom": 0, "magnetic_order": "none"}, "run_times": {"this_property": ["Our DFT code, r²SCAN single point with Bader charges (20 atoms, 108 k-points): 14 s on 16 vCPUs (AMD EPYC)."]}}